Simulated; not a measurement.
{"step": "Hf(NH3)I3* → Hf(NH2)I3* + H*", "face": "HfN(100)", "about": "Part of a network of reactions for the thermal atomic layer deposition of HfN on itself. The slab was cut from the crystal at rev-vdW-DF2's lattice (a = 4.529 Å), and is 6.9 Å thick, with its lowest 50% of atoms held and Hf and N outermost. In rev-vdW-DF2 it had the lowest surface energy of 6 endings with the film's own formula, of 6 low-index faces that aren't polar, each in its smallest cell. In rev-vdW-DF2's tests of this slab with Cl, CO and an adatom, a finer k-mesh than the energies' moved an energy of adsorption by up to 0.02 eV (1.1%), a wider cell (where the site was the same) by 0.01 eV (0.6%), and more held layers by 0.07 eV (3.0%), where the percentages are of those energies' mean size. Its low work function can bring the program's warning of density in the vacuum, but 7.5 Å more vacuum moved the energies of NH₃, NH₂ and Br by at most 0.001 eV (0.1% of their binding). Vibrations are taken on a rigid slab, so by the reduced mass the stretch of a bond to one of its N, other than H's, can be a quarter or more too low.", "method": "Plane-wave PAW DFT in our DFT code. rev-vdW-DF2 made the structures and vibrations, from starts that learned potentials proposed, and r²SCAN+rVV10, optB88-vdW and RPBE are single points on those structures. optB88-vdW is close kin to rev-vdW-DF2, so their agreement shows little, and RPBE has no dispersion, so it binds large fragments too weakly. A star marks what is adsorbed. Each fragment is alone in its cell on a clean face, where a film that grows is crowded and rough. Energies are electronic, with no zero-point energy unless they say so. The slab is Hf40N40, with its lowest 40 atoms held, in a cell of 1.03 nm² by 25 Å, with a dipole correction. Its k-mesh is 2×2 shifted for structures and 3×3 for energies, which are extrapolated from a Gaussian smearing of 0.2 eV. Each energy had a search for lower electronic states. rev-vdW-DF2's also tested for a magnet, and the other methods have spin only where it found one. Wavenumbers are with the slab held still, so by the reduced mass the stretch of a bond to one of its atoms is too low, by up to about half where that atom is much the lighter. Reactants and products are each at their lowest found, and apart, from runs that aren't among those timed here. Atoms count as bonded within 1.22 times the sum of their covalent radii plus 0.1 Å, and hollows of different stacking aren't told apart.", "search": "The learned potential PET-MAD began 18 scans and 40 guesses with the bonds half made, and refined the lowest, which it also tried at 24 other places. Another learned potential climbed from 32 copies of the lowest tops. DFT tried 2 of the lowest paths, and a lower one may exist. Moves between sites and conformers are taken to be faster than the step. One calculator jumped between all these structures, which is the likely cause of any warning on its trajectory's energy.", "known_errors": ["Against 15 barriers of small molecules on Ru, Rh, Ir and NiAl, derived from measurements (three are those of functionals that match molecular beams, one of them RPBE), the mean absolute error was 0.41 eV (46% of the mean size) in rev-vdW-DF2, 0.50 (55%) in r²SCAN+rVV10, 0.35 (39%) in optB88-vdW and 0.16 (18%) in RPBE. On average rev-vdW-DF2 put the 7 from the gas 0.56 eV (77%) too low, the 5 splittings on the surface 0.29 eV (31%) too low and the 3 recombinations 0.28 eV (22%) too high. In rev-vdW-DF2, 29 differences between them of over 0.2 eV (0.87 on average) were 58% off, and 86% had the right sign. So rev-vdW-DF2 missed our pass mark (0.2 eV and 25%, with differences under 50% off and 85% right in sign). RPBE met it. Trends between faces are barely tested. No measured case had a halogen, a precursor or a large ligand, or was on Mo or a silicide.", "In all 26 whole reactions that were checked against tabulated enthalpies (of metal halides, carbonyls and RuO₄), all four methods put the way from the gaseous precursor to the film too far uphill, by a mean 1.6 to 1.9 eV a molecule (47% to 57% of the mean size). Their spread doesn't show this error, and how it's shared among the steps is unknown.", "A random 162 steps were searched again on PET-MAD alone, about three times as hard and from another seed. In rev-vdW-DF2 its top was over 0.1 eV lower (about 14% of a typical barrier) in 24, and that much higher in 11. Only 10 of the lower ones were converged saddles that lead to the products, and those were at most 0.5 eV lower.", "As a test of the program alone, VASP made r²SCAN+rVV10 single points on the same structures for 1099 steps of smaller fragments without spin. Its barriers differed from our DFT code's by a mean 0.004 eV (0.6% of their mean size), and by at most 0.03."], "outcome": "The top is a saddle that was converged on DFT's forces, with a negative curvature along its mode. DFT relaxations from its two sides gave the structures before and after it. Those could stop at 0.05 eV/Å, so either may be a shelf and no true minimum.", "top_above_the_reactants_eV": {"rev-vdW-DF2": 0.38, "r²SCAN+rVV10": 0.36, "optB88-vdW": 0.38, "RPBE": 0.42, "range": "0.06 eV, 16% of their mean size (0.02 eV without RPBE)"}, "reaction_energy_eV": {"rev-vdW-DF2": -1.72, "r²SCAN+rVV10": -2.0, "optB88-vdW": -1.84, "RPBE": -1.58, "range": "0.42 eV, 24% of their mean size (0.28 eV without RPBE)", "signs": "agree"}, "rates": {"about": "By transition-state theory, at kT/h over the highest in free energy of the top and the two sides, with no tunnelling, diffusion or count of equivalent paths. Where two fragments meet, a constant is per site, and is to be multiplied by both coverages. The adsorbate's atoms vibrate harmonically on a rigid slab, with imaginary modes and those under 50 cm⁻¹ raised to that, which understates the entropy of what is loosely bound.", "°C": [200, 300, 400], "forward": {"rev-vdW-DF2_zero_point_change_to_the_top_eV": -0.18, "rev-vdW-DF2_prefactor_over_the_top_at_300_°C_per_s": "1.5e+12", "log10_rate_constant_per_s": {"rev-vdW-DF2": [10.0, 10.4, 10.7], "r²SCAN+rVV10": [10.2, 10.5, 10.8], "optB88-vdW": [10.0, 10.4, 10.7], "RPBE": [9.6, 10.1, 10.4], "range": [0.6, 0.4, 0.4], "range_without_RPBE": [0.2, 0.1, 0.1]}}, "backward": {"rev-vdW-DF2_zero_point_change_to_the_top_eV": -0.01, "rev-vdW-DF2_prefactor_over_the_top_at_300_°C_per_s": "1.8e+13", "log10_rate_constant_per_s": {"rev-vdW-DF2": [-9.0, -5.1, -2.3], "r²SCAN+rVV10": [-11.8, -7.4, -4.3], "optB88-vdW": [-10.3, -6.2, -3.2], "RPBE": [-8.0, -4.2, -1.6], "range": [3.8, 3.2, 2.7], "range_without_RPBE": [2.8, 2.3, 2.0]}}}, "in_rev-vdW-DF2": {"apart": {"Hf(NH3)I3*": "Hf to 4 Hf and 1 N; I to 1 Hf (×3)", "Hf(NH2)I3*": "Hf to 4 Hf and 1 N; I to 1 Hf (×3); N to 1 Hf", "H*": "H to 1 Hf"}, "along_the_path": {"before": {"eV_against_the_top_on_the_structures_mesh": -0.34, "parting_N5–H7_Å": 1.03, "bonded": "Hf to 4 Hf and 1 N; I to 1 Hf (×3)"}, "top": {"eV_against_the_top_on_the_structures_mesh": 0.0, "parting_N5–H7_Å": 1.3, "bonded": "Hf to 4 Hf and 1 N; I to 1 Hf (×3)"}, "after": {"eV_against_the_top_on_the_structures_mesh": -1.59, "parting_N5–H7_Å": 2.77, "bonded": "Hf to 4 Hf and 1 N; I to 1 Hf (×3); H to 1 Hf"}}, "at_the_top": {"bonds_to_the_slab_Å": {"Hf1–N(s)": [2.26], "Hf1–Hf(s)": [3.06, 3.27, 3.27, 3.46], "I2–Hf(s)": [2.96], "I3–Hf(s)": [2.95], "I4–Hf(s)": [2.96]}, "own_bonds_Å": {"Hf1–I2": 2.89, "Hf1–I3": 2.98, "Hf1–I4": 2.9, "Hf1–N5": 2.19, "N5–H6": 1.02, "Hf1–H7": 2.06, "N5–H7": 1.3, "N5–H8": 1.02}, "bader_charge_e": -0.72, "bader_charges_e": {"Hf1": 1.54, "I2": -0.6, "I3": -0.63, "I4": -0.61, "N5": -1.14, "H6": 0.37, "H7": -0.03, "H8": 0.37}, "work_function_eV": {"clean": 2.87, "with_it": 3.44}, "d_band_centre_of_the_bonded_atoms_when_clean_eV": 1.44, "largest_move_of_a_slab_atom_Å": 0.16, "wavenumbers_cm-1": "1209i 28 37 40 60 70 86 93 96 109 113 135 146 161 166 382 466 552 733 1095 1406 1523 3377 3476", "structure_Å": "Hf1 0.00 0.00 2.30; I2 -2.52 1.30 2.88; I3 1.30 2.62 2.90; I4 2.57 -1.21 2.88; N5 -0.72 -1.46 3.77; H6 -0.15 -2.20 4.18; H7 -0.91 -1.83 2.54; H8 -1.65 -1.46 4.19; Hf(s) 2.17 -0.80 -0.02; Hf(s) -0.91 -1.82 0.01; Hf(s) 1.14 2.29 -0.02; Hf(s) -1.94 1.26 -0.02; N(s) 0.12 0.25 0.06"}}, "run_times": ["a search for a fragment's poses with the learned potential PET-MAD (88 atoms): 692 s on 16 vCPUs (AMD EPYC).", "a search for a step's saddles with the learned potential PET-MAD (88 atoms): 716 s on 16 vCPUs (Intel Xeon).", "rev-vdW-DF2 search for a saddle and its ends in our DFT code, with the learned potential PET-MAD choosing the steps (88 atoms): 1,662 s on 16 vCPUs (AMD EPYC).", "rev-vdW-DF2 relaxation of a slab in our DFT code (80 atoms): 41 s on 16 vCPUs (AMD EPYC).", "rev-vdW-DF2 single point on a slab in our DFT code, with a search for lower electronic states, 3 runs (80 to 88 atoms): 50 to 641 s each on 16 vCPUs (AMD EPYC, Intel Xeon).", "r²SCAN+rVV10 single point on a slab in our DFT code, with a search for lower electronic states, 2 runs (80 to 88 atoms): 185 to 405 s each on 16 vCPUs (AMD EPYC, Intel Xeon).", "optB88-vdW single point on a slab in our DFT code, with a search for lower electronic states, 2 runs (80 to 88 atoms): 68 to 175 s each on 16 vCPUs (AMD EPYC, Intel Xeon).", "RPBE single point on a slab in our DFT code, with a search for lower electronic states, 2 runs (80 to 88 atoms): 60 to 159 s each on 16 vCPUs (AMD EPYC, Intel Xeon).", "searches for saddles and their ends with a learned potential, and not DFT (88 atoms): 14 s on one shared H100.", "rev-vdW-DF2 force constants of an adsorbate by finite differences in our DFT code, 2 runs (88 atoms): 695 to 1,380 s each on 16 vCPUs (AMD EPYC, Intel Xeon)."]}